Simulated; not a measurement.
{"material": "amorphous Al₂Ti₂O₇ on Ge", "family": "amorphous insulators on silicon, germanium and other cubic channels", "design": {"channel": "Ge", "host": "Ti", "guest": "Al", "share": 0.5, "nitrogen": 0}, "what": "one cell of amorphous Al₂Ti₂O₇", "formula": "Al20Ti20O70", "method": "Quenched from the melt with the learned potential PET-MAD, which also gave the vibrations, and relaxed with its cell in r²SCAN (our DFT code). The gap with vibrations is from one snapshot, so its difference from the gap at rest is noisy. A gap is at Γ. It passes over one filled level for every 20 anions, and up to as many empty ones that are spread over fewer than ten atoms. The optical permittivity is from r²SCAN in VASP.", "check_against_measurements": {"summary": "This method failed its check, against internal photoemission from one group on 12 channels and photoemission from seven groups on silicon. Between channels, a change in the insulator's conduction edge over the channel's valence edge was 0.68 eV off (root mean square), where 0.5 was allowed and predicting no change gives 0.70. A change of insulator was 0.69 eV off for electrons, against 0.64, and 0.87 for holes, against 0.92. Without silica, both were about twice as far off as predicting no change. Against internal photoemission, the conduction edges of insulators other than silica lay 0.5 eV too low on silicon, on average, and 0.5 eV too high on germanium. Barriers for holes were 0.7 eV too high on average, and Al₂O₃'s and HfO₂'s on silicon 0.9 to 2.3 eV too high. Nine of the alloy channels weren't compared, SiGe among them. The channel's gap, which the barrier for electrons subtracts, is unchecked, as are the density, the permittivity and the bonds.", "properties": {}}, "caveats": ["By our own rule, a cell is partly crystallised if its cations' strongest Bragg peak is over half a perfect crystal's. Glassy ones have 0.15 to 0.4 of it, and some lie between.", "The hybrid's gaps of these glasses can miss those of real films by about 2 eV either way. Silica's is 9.9 eV against a measured 8.9 (Afanas'ev and Stesmans, 2000)."], "quench_ps": 14.1, "partly_crystallised": false, "density_g_cm3": 2.952, "optical_permittivity_zz": 3.323, "gap_ev": {"r2scan": 3.294, "hse06": 4.589, "dielectric_dependent_pbe0": 5.888, "dielectric_dependent_pbe0_with_vibrations": 5.588}, "cations": {"Al": {"anions_around": 4.3, "median_bond_angstrom": 1.789}, "Ti": {"anions_around": 5.25, "median_bond_angstrom": 1.921}}, "largest_force_left_ev_angstrom": 0.033, "structure_from_learned_potential": {"lattice_angstrom": [[11.378, 0.0, 0.0], [0.0, 11.378, 0.0], [0.0, 0.0, 11.378]], "sites_fractional": [["Ti", 0.0282, 0.6993, 0.5941], ["O", 0.667, 0.0329, 0.2623], ["O", 0.3562, 0.686, 0.0253], ["Ti", 0.198, 0.6588, 0.1008], ["Al", 0.7869, 0.6938, 0.7589], ["Ti", 0.0686, 0.7777, 0.8573], ["O", 0.9914, 0.5395, 0.5665], ["Al", 0.1689, 0.4239, 0.7853], ["Al", 0.5654, 0.6788, 0.2763], ["O", 0.5145, 0.5405, 0.8804], ["Al", 0.2654, 0.4058, 0.2582], ["O", 0.1101, 0.9338, 0.3243], ["O", 0.3764, 0.7822, 0.5319], ["Al", 0.7174, 0.5483, 0.5151], ["Al", 0.1664, 0.2346, 0.0274], ["Al", 0.5433, 0.3135, 0.6341], ["O", 0.9463, 0.7201, 0.7323], ["O", 0.8308, 0.6465, 0.1298], ["Al", 0.851, 0.2011, 0.7521], ["O", 0.617, 0.568, 0.3855], ["O", 0.5883, 0.6233, 0.1357], ["O", 0.8331, 0.2834, 0.8855], ["O", 0.8297, 0.3252, 0.6548], ["Ti", 0.2454, 0.0105, 0.9638], ["O", 0.9249, 0.9775, 0.1119], ["O", 0.4072, 0.3581, 0.6959], ["Al", 0.6407, 0.8916, 0.2085], ["O", 0.5999, 0.3175, 0.7898], ["O", 0.815, 0.44, 0.4552], ["O", 0.2812, 0.0294, 0.5633], ["O", 0.0044, 0.4498, 0.7916], ["O", 0.011, 0.31, 0.4887], ["O", 0.669, 0.7922, 0.3266], ["O", 0.4347, 0.3161, 0.4914], ["Ti", 0.4557, 0.3999, 0.8505], ["Ti", 0.3051, 0.6697, 0.636], ["O", 0.8906, 0.8232, 0.2845], ["O", 0.1847, 0.313, 0.6614], ["O", 0.1492, 0.0732, 0.0756], ["O", 0.9722, 0.8023, 0.4837], ["Al", 0.0058, 0.1016, 0.1365], ["O", 0.6379, 0.2043, 0.5639], ["O", 0.7561, 0.081, 0.7425], ["O", 0.17, 0.707, 0.4181], ["Ti", 0.0494, 0.794, 0.3268], ["Ti", 0.4109, 0.9525, 0.5295], ["O", 0.4207, 0.39, 0.2894], ["O", 0.4636, 0.1658, 0.1837], ["Ti", 0.8767, 0.83, 0.1001], ["O", 0.9911, 0.51, 0.3023], ["Al", 0.9685, 0.1807, 0.4103], ["O", 0.3304, 0.9236, 0.3759], ["O", 0.0495, 0.7054, 0.1726], ["Al", 0.3777, 0.6128, 0.8935], ["O", 0.7402, 0.6641, 0.8993], ["O", 0.7239, 0.8577, 0.0865], ["Ti", 0.7978, 0.8203, 0.4246], ["O", 0.2846, 0.165, 0.3539], ["O", 0.2178, 0.5251, 0.6618], ["O", 0.1346, 0.3305, 0.9095], ["O", 0.2169, 0.5264, 0.1741], ["O", 0.0072, 0.2347, 0.0518], ["O", 0.2599, 0.2992, 0.1374], ["Al", 0.9584, 0.5696, 0.1694], ["O", 0.7254, 0.8253, 0.7103], ["O", 0.3713, 0.7004, 0.7677], ["O", 0.1591, 0.7496, 0.6682], ["O", 0.2265, 0.4094, 0.4139], ["O", 0.5015, 0.8268, 0.2046], ["Al", 0.6192, 0.1624, 0.1902], ["Ti", 0.7066, 0.5963, 0.0364], ["Ti", 0.436, 0.2187, 0.3541], ["Ti", 0.204, 0.0403, 0.4134], ["O", 0.265, 0.7767, 0.2027], ["O", 0.301, 0.4757, 0.8695], ["Al", 0.8983, 0.465, 0.6805], ["Ti", 0.6749, 0.3034, 0.9473], ["O", 0.6823, 0.1905, 0.0575], ["Al", 0.3874, 0.8118, 0.1087], ["O", 0.7736, 0.6925, 0.5012], ["Al", 0.0738, 0.2194, 0.6107], ["O", 0.8161, 0.1867, 0.4371], ["O", 0.616, 0.2384, 0.329], ["O", 0.4912, 0.3191, 0.9894], ["Al", 0.9703, 0.4512, 0.4363], ["Ti", 0.6845, 0.9655, 0.6641], ["O", 0.9514, 0.8054, 0.953], ["Al", 0.7532, 0.3111, 0.519], ["O", 0.7328, 0.9622, 0.4978], ["O", 0.3034, 0.1683, 0.9561], ["O", 0.4956, 0.0762, 0.4334], ["O", 0.6168, 0.4259, 0.5474], ["O", 0.5239, 0.9673, 0.6436], ["O", 0.421, 0.6398, 0.3333], ["O", 0.7134, 0.4343, 0.0189], ["Ti", 0.6617, 0.1069, 0.4273], ["O", 0.0741, 0.1033, 0.5018], ["O", 0.9743, 0.4765, 0.0467], ["O", 0.9958, 0.1718, 0.7282], ["Ti", 0.4837, 0.4813, 0.4197], ["Ti", 0.2872, 0.4033, 0.5627], ["Al", 0.3905, 0.2378, 0.0701], ["O", 0.7753, 0.5603, 0.6748], ["O", 0.3928, 0.5423, 0.5379], ["O", 0.1588, 0.9133, 0.8714], ["Ti", 0.3132, 0.758, 0.3685], ["O", 0.0187, 0.1536, 0.2756], ["O", 0.3644, 0.9347, 0.0241], ["O", 0.1441, 0.6671, 0.9419], ["Ti", 0.9735, 0.361, 0.9459]]}, "structure_after_r2scan": {"lattice_angstrom": [[11.633, -0.094, -0.169], [-0.094, 11.359, -0.258], [-0.169, -0.258, 11.148]], "sites_fractional": [["Ti", 0.0205, 0.7042, 0.5887], ["O", 0.6635, 0.0326, 0.2598], ["O", 0.3507, 0.6864, 0.0337], ["Ti", 0.1959, 0.6518, 0.1016], ["Al", 0.7895, 0.6954, 0.7614], ["Ti", 0.0655, 0.7667, 0.8589], ["O", 0.9891, 0.5418, 0.5647], ["Al", 0.1741, 0.427, 0.7887], ["Al", 0.5614, 0.6818, 0.2811], ["O", 0.5189, 0.5446, 0.8957], ["Al", 0.2728, 0.4054, 0.2583], ["O", 0.1131, 0.9417, 0.3177], ["O", 0.3657, 0.7874, 0.5435], ["Al", 0.7221, 0.5499, 0.5098], ["Al", 0.1674, 0.2328, 0.0218], ["Al", 0.5467, 0.3178, 0.6326], ["O", 0.9427, 0.7243, 0.7298], ["O", 0.8287, 0.6459, 0.1283], ["Al", 0.8505, 0.2059, 0.7441], ["O", 0.6125, 0.5785, 0.3945], ["O", 0.5874, 0.6219, 0.139], ["O", 0.8333, 0.2882, 0.8834], ["O", 0.8269, 0.3295, 0.6509], ["Ti", 0.2402, 0.0053, 0.9718], ["O", 0.9202, 0.9769, 0.0973], ["O", 0.4134, 0.3608, 0.6956], ["Al", 0.6395, 0.8872, 0.2059], ["O", 0.6025, 0.3225, 0.7914], ["O", 0.8097, 0.4355, 0.4457], ["O", 0.2868, 0.0374, 0.5704], ["O", 0.0105, 0.4497, 0.7873], ["O", 0.0054, 0.3138, 0.4883], ["O", 0.6756, 0.7917, 0.324], ["O", 0.4377, 0.3154, 0.4911], ["Ti", 0.4614, 0.401, 0.856], ["Ti", 0.2991, 0.6687, 0.6426], ["O", 0.8946, 0.8287, 0.2789], ["O", 0.1911, 0.3121, 0.6624], ["O", 0.1472, 0.0739, 0.0818], ["O", 0.9791, 0.8171, 0.4819], ["Al", 0.0009, 0.1032, 0.1242], ["O", 0.6382, 0.2057, 0.5654], ["O", 0.7608, 0.0815, 0.7424], ["O", 0.1649, 0.7111, 0.418], ["Ti", 0.0533, 0.8, 0.3241], ["Ti", 0.4094, 0.9544, 0.5359], ["O", 0.4253, 0.3959, 0.2902], ["O", 0.4666, 0.1656, 0.1807], ["Ti", 0.869, 0.8296, 0.0948], ["O", 0.9847, 0.5146, 0.302], ["Al", 0.9624, 0.1801, 0.4063], ["O", 0.3315, 0.9218, 0.3804], ["O", 0.0516, 0.7008, 0.1734], ["Al", 0.3838, 0.6128, 0.9012], ["O", 0.7388, 0.6613, 0.8979], ["O", 0.7178, 0.8521, 0.081], ["Ti", 0.8072, 0.8195, 0.4204], ["O", 0.2892, 0.159, 0.3503], ["O", 0.221, 0.5226, 0.6652], ["O", 0.141, 0.3376, 0.912], ["O", 0.22, 0.5246, 0.1793], ["O", 0.0122, 0.2281, 0.0332], ["O", 0.2653, 0.2964, 0.1361], ["Al", 0.9536, 0.5714, 0.1674], ["O", 0.7244, 0.82, 0.708], ["O", 0.37, 0.7009, 0.7774], ["O", 0.1517, 0.7403, 0.674], ["O", 0.232, 0.4008, 0.4129], ["O", 0.5011, 0.8264, 0.2105], ["Al", 0.62, 0.1636, 0.1901], ["Ti", 0.6994, 0.5967, 0.0355], ["Ti", 0.4409, 0.2096, 0.3555], ["Ti", 0.2097, 0.0426, 0.4169], ["O", 0.2595, 0.7781, 0.2086], ["O", 0.3103, 0.4745, 0.8729], ["Al", 0.9013, 0.4677, 0.6774], ["Ti", 0.6808, 0.3006, 0.9467], ["O", 0.6823, 0.1898, 0.0572], ["Al", 0.3796, 0.8159, 0.1207], ["O", 0.7984, 0.6856, 0.4878], ["Al", 0.073, 0.2274, 0.6087], ["O", 0.8138, 0.1793, 0.4408], ["O", 0.6173, 0.2375, 0.3359], ["O", 0.4893, 0.3119, 0.9878], ["Al", 0.9615, 0.4498, 0.4309], ["Ti", 0.6866, 0.961, 0.6657], ["O", 0.9499, 0.7891, 0.9549], ["Al", 0.7471, 0.3108, 0.5116], ["O", 0.7331, 0.9591, 0.4993], ["O", 0.2964, 0.1607, 0.9517], ["O", 0.4965, 0.0732, 0.4316], ["O", 0.6177, 0.4285, 0.5447], ["O", 0.5297, 0.9693, 0.646], ["O", 0.4201, 0.6452, 0.3381], ["O", 0.7114, 0.4342, 0.0252], ["Ti", 0.6628, 0.0994, 0.43], ["O", 0.0777, 0.1113, 0.493], ["O", 0.9747, 0.4748, 0.0441], ["O", 0.9935, 0.1828, 0.7243], ["Ti", 0.4848, 0.484, 0.4251], ["Ti", 0.2924, 0.3999, 0.565], ["Al", 0.3898, 0.2336, 0.0667], ["O", 0.7804, 0.5623, 0.6697], ["O", 0.3903, 0.5446, 0.5424], ["O", 0.1523, 0.9035, 0.8771], ["Ti", 0.3096, 0.7551, 0.3754], ["O", 0.9894, 0.1666, 0.2621], ["O", 0.3585, 0.9377, 0.0381], ["O", 0.1409, 0.6546, 0.9398], ["Ti", 0.98, 0.3594, 0.9372]]}, "run_times": ["r²SCAN and HSE06 on the channel's crystal in our DFT code (8 atoms): 44 s on 16 vCPUs (Intel Xeon).", "melt, quench and vibrations of the glass with PET-MAD, 6 runs (110 atoms): 818 to 1,363 s each on 4 vCPUs (Intel Xeon).", "r²SCAN relaxation of the glass in our DFT code, 6 runs (110 atoms): 114 to 442 s each on 16 vCPUs (AMD EPYC, Intel Xeon).", "levels of the glass in our DFT code, once with HSE06 and twice with dielectric-dependent PBE0, 6 runs (110 atoms): 258 to 387 s each on 16 vCPUs (AMD EPYC, Intel Xeon).", "melt and quench of the insulator on the channel with PET-MAD, 10 runs (236 atoms): 749 to 1,516 s each on 16 vCPUs (AMD EPYC, Intel Xeon).", "r²SCAN relaxation of the stack in our DFT code, 10 runs (236 atoms): 211 to 772 s each on 16 vCPUs (AMD EPYC, Intel Xeon)."]}